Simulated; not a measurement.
{"layers_of": "SiH3", "formula": "SiH3", "series": "Only the coverage changes.", "face": "TaSi₂(10-12)", "about": "Part of a network of reactions for the thermal atomic layer deposition of TaSi2 on itself. The slab was cut from the crystal at rev-vdW-DF2's lattice (a = 4.800, c = 6.586 Å), and is 7.6 Å thick, with its lowest 52% of atoms held and Si outermost. In rev-vdW-DF2 it had the lowest surface energy of 24 endings of 6 low-index faces that aren't polar, each in its smallest cell, at chemical potentials midway between those of the film's equilibria with its two neighbouring solids. In rev-vdW-DF2's tests of this slab with Cl, CO and an adatom, a finer k-mesh than the energies' moved an energy of adsorption by up to 0.009 eV (0.6%), a wider cell (where the site was the same) by 0.01 eV (0.7%), and more held layers by 0.06 eV (3.8%), where the percentages are of those energies' mean size.", "method": "Plane-wave PAW DFT in our DFT code. rev-vdW-DF2 made the structures and vibrations, from starts that learned potentials proposed, and r²SCAN+rVV10, optB88-vdW and RPBE are single points on those structures. optB88-vdW is close kin to rev-vdW-DF2, so their agreement shows little. RPBE has no dispersion, so it binds large fragments too weakly, to the slab and to each other. A star marks what is adsorbed. Energies are electronic, with no zero-point energy unless they say so. PET-MAD ran with D3 dispersion. The slab is Ta27Si60, with its lowest 45 atoms held, in a cell of 1.53 nm² by 25 Å, with a dipole correction. Its k-mesh is 2×2 shifted for structures and 3×3 shifted for energies, which are extrapolated from a Gaussian smearing of 0.2 eV. Each energy had a search for lower electronic states. rev-vdW-DF2's also tested for a magnet, and the other methods have spin only where it found one. Each layer is the lowest that was found with every copy whole and touching the slab, and with no atom of the slab over about 1.8 Å from its site. It has to repeat with the cell, so an order that doesn't fit is missed. Copies may not come within bonding distance, of about 1.25 single bonds, except by metal, Si or B atoms, or as bare P. Nothing here tests a layer against breaking up, or against a compound of the film.", "known_errors": ["Against 9 binding energies of H, O and small molecules on Ru, Rh and Ir, derived from measurements, the mean absolute error was 0.33 eV (29% of the mean size) in rev-vdW-DF2, 0.49 (43%) in r²SCAN+rVV10, 0.33 (29%) in optB88-vdW and 0.29 (25%) in RPBE. In rev-vdW-DF2, all of them were too strong. RPBE's error is mostly that of NH₃ and two alkanes, which it binds too weakly or not at all. In rev-vdW-DF2, 7 differences between them of over 0.2 eV (0.61 on average) were 25% off, and 100% had the right sign. So rev-vdW-DF2 missed our pass mark (0.2 eV and 25%, with differences under 50% off and 85% right in sign). Trends between faces are barely tested. No measured case had a halogen, a precursor or a large ligand, or was on Mo or a compound.", "Against the 7 densest layers seen in vacuum on Ru and Rh, the mean absolute error was 0.10 of a layer (17% of the mean size) in rev-vdW-DF2, 0.14 (23%) in r²SCAN+rVV10, 0.10 (17%) in optB88-vdW and 0.08 (14%) in RPBE. Ours end where one more molecule binds by under 30 kT, partly at assumed temperatures, and Cl's and Br's were 56% and 31% too dense in rev-vdW-DF2, though slow sticking may limit the measured ones. Against 2 measured falls of binding with coverage on Ru, the mean absolute error was 0.18 eV (41% of the mean size) in rev-vdW-DF2, 0.15 (34%) in r²SCAN+rVV10, 0.18 (40%) in optB88-vdW and 0.07 (16%) in RPBE. So rev-vdW-DF2 met our pass mark (20% in the layers, and 0.2 eV and 50% in the falls). No measured case was of a large ligand, or on Mo or a compound.", "For 42 random fragments and faces, a search twice as long from another seed differed by 0.010 eV a copy on average over 216 counts (4% of their mean change with coverage), and 0.24 at worst, where no atom of the slab had moved by over 0.8 Å. Where one had, it was 0.037 eV a copy on average over 69 counts (11% of their mean change with coverage), and 0.23 at worst.", "In 54 random cases with no spin in the narrower cells, VASP's r²SCAN+rVV10 gave the changes in a copy's mean energy with coverage within 0.011 eV of this program's on average (2.4% of their mean size), and 0.05 eV at worst."], "search": "At each count the learned potential PET-MAD began 80 to 96 relaxations, of ordered and random arrangements and of changes to the lowest. Another learned potential also ranked the lowest, with short anneals. DFT relaxed up to 5 of each count, and a lower one may exist.", "reaction": "SiH4(g) → SiH3* + 0.5 H2(g)", "how_to_read": "A further copy's energy is the mean for those added since the row before. Structures have z from the clean slab's highest atom, and leave out H. Distances between copies leave out H. Only the last listed copy vibrates, with everything else still, and it needn't be a typical one.", "clean_face_in_rev-vdW-DF2": {"sides_Å": [[14.3, 0.0], [-4.64, 10.68]], "repeats_of_its_smallest_cell": 3, "work_function_eV": 4.94, "highest_atoms_Å": "Si 5.92 6.02 -2.36; Si 2.70 2.46 -2.36; Si 9.14 9.58 -2.36; Si 8.87 4.92 -1.91; Si 5.65 1.36 -1.91; Si -2.21 8.48 -1.91; Si 10.40 1.93 -1.41; Si 2.54 9.04 -1.41; Si -0.68 5.49 -1.41; Ta 6.73 8.53 -1.60; Ta 3.51 4.97 -1.60; Ta 0.29 1.41 -1.60; Ta 6.55 3.79 -1.23; Ta 3.32 0.23 -1.23; Ta 9.77 7.35 -1.23; Ta 7.91 0.91 -0.78; Ta 0.05 8.03 -0.78; Ta 11.13 4.47 -0.78; Si 12.21 0.26 -0.68; Si 4.35 7.38 -0.68; Si 1.12 3.83 -0.68; Si 7.38 6.23 -0.38; Si 4.16 2.67 -0.38; Si -3.71 9.79 -0.38; Si 4.90 9.77 -0.04; Si 1.68 6.21 -0.05; Si 12.76 2.65 -0.04; Si 8.87 3.31 0.00; Si 1.00 10.43 0.00; Si -2.22 6.87 0.00"}, "layers": [{"copies": 1, "per_nm²": 0.7, "each_further_copy_eV": {"rev-vdW-DF2": -0.96, "r²SCAN+rVV10": -1.05, "optB88-vdW": -0.73, "RPBE": -0.38, "range": "0.67 eV, 86% of their mean size (0.32 eV without RPBE)", "signs": "agree"}, "in_rev-vdW-DF2": {"copies_by_their_bonds": {"H to 1 Ta (×2); Si to 2 Si and 2 Ta": 1}, "bonds_to_the_slab_Å": {"H–Ta": "1.88 to 1.91", "Si–Si": "2.45 to 2.53", "Si–Ta": "2.63 to 2.68"}, "mean_bader_charge_e": -0.47, "work_function_eV": 4.85, "largest_move_of_a_slab_atom_Å": 0.16, "the_last_copy's_wavenumbers_cm-1": "225 249 290 518 584 594 645 1018 1075 1420 1469 2121", "structure_Å": "Si 5.30 5.44 0.51"}}, {"copies": 4, "per_nm²": 2.6, "each_further_copy_eV": {"rev-vdW-DF2": -0.91, "r²SCAN+rVV10": -1.01, "optB88-vdW": -0.83, "RPBE": -0.38, "range": "0.63 eV, 81% of their mean size (0.18 eV without RPBE)", "signs": "agree"}, "mean_of_all_copies_eV": {"rev-vdW-DF2": -0.92, "r²SCAN+rVV10": -1.02, "optB88-vdW": -0.81, "RPBE": -0.38}, "in_rev-vdW-DF2": {"copies_by_their_bonds": {"H to 1 Ta; Si to 1 Si and 1 Ta": 3, "H to 1 Ta (×2); Si to 2 Si and 2 Ta": 1}, "bonds_to_the_slab_Å": {"H–Ta": "1.87 to 1.99", "Si–Si": "2.29 to 2.52", "Si–Ta": "2.64 to 2.86"}, "to_the_nearest_other_copy_Å": "4.52 to 4.53", "mean_bader_charge_e": -0.28, "work_function_eV": 4.43, "largest_move_of_a_slab_atom_Å": 0.19, "the_last_copy_is_bonded": "H to 1 Ta; Si to 1 Si and 1 Ta", "the_last_copy's_wavenumbers_cm-1": "97 171 307 386 439 562 733 883 1237 1493 2134 2165", "structure_Å": "Si 3.36 1.47 1.36; Si 5.31 5.46 0.50; Si 9.78 8.66 1.35; Si 9.86 4.16 1.78"}}, {"copies": 6, "per_nm²": 3.9, "each_further_copy_eV": {"rev-vdW-DF2": -0.81, "r²SCAN+rVV10": -0.91, "optB88-vdW": -0.72, "RPBE": -0.23, "range": "0.68 eV, 102% of their mean size (0.19 eV without RPBE)", "signs": "agree"}, "mean_of_all_copies_eV": {"rev-vdW-DF2": -0.88, "r²SCAN+rVV10": -0.98, "optB88-vdW": -0.78, "RPBE": -0.33}, "in_rev-vdW-DF2": {"copies_by_their_bonds": {"H to 1 Ta; Si to 1 Si and 1 Ta": 5, "H to 1 Ta (×2); Si to 2 Si and 2 Ta": 1}, "bonds_to_the_slab_Å": {"H–Ta": "1.87 to 1.99", "Si–Si": "2.29 to 2.50", "Si–Ta": "2.62 to 2.86"}, "to_the_nearest_other_copy_Å": "3.81 to 4.61", "mean_bader_charge_e": -0.28, "work_function_eV": 4.22, "largest_move_of_a_slab_atom_Å": 0.15, "the_last_copy_is_bonded": "H to 1 Ta (×2); Si to 2 Si and 2 Ta", "the_last_copy's_wavenumbers_cm-1": "236 255 301 524 578 608 643 862 1025 1468 1492 2095", "structure_Å": "Si -1.09 7.64 1.75; Si 6.33 5.17 1.30; Si 9.56 8.63 1.31; Si 9.96 4.10 1.77; Si 6.62 0.60 1.77; Si 2.07 1.91 0.49"}}, {"copies": 8, "per_nm²": 5.2, "each_further_copy_eV": {"rev-vdW-DF2": -0.58, "r²SCAN+rVV10": -0.59, "optB88-vdW": -0.61, "RPBE": -0.07, "range": "0.54 eV, 117% of their mean size (0.03 eV without RPBE)", "signs": "agree"}, "mean_of_all_copies_eV": {"rev-vdW-DF2": -0.81, "r²SCAN+rVV10": -0.89, "optB88-vdW": -0.74, "RPBE": -0.26}, "in_rev-vdW-DF2": {"copies_by_their_bonds": {"H to 1 Ta; Si to 1 Si and 1 Ta": 5, "Si to 1 Si": 2, "H to 1 Ta (×2); Si to 2 Si and 2 Ta": 1}, "bonds_to_the_slab_Å": {"H–Ta": "1.85 to 1.98", "Si–Si": "2.29 to 2.51", "Si–Ta": "2.62 to 2.85"}, "to_the_nearest_other_copy_Å": "3.72 to 4.00", "mean_bader_charge_e": -0.21, "work_function_eV": 4.41, "largest_move_of_a_slab_atom_Å": 0.23, "the_last_copy_is_bonded": "Si to 1 Si", "the_last_copy's_wavenumbers_cm-1": "85 107 228 266 453 487 827 899 920 2113 2123 2145", "structure_Å": "Si -1.08 7.61 1.75; Si 6.33 5.18 1.31; Si 9.59 8.67 1.32; Si 9.90 4.24 1.71; Si 6.62 0.68 1.73; Si 2.08 1.92 0.48; Si 5.12 9.04 2.36; Si 12.90 1.92 2.44"}}, {"copies": 10, "per_nm²": 6.5, "each_further_copy_eV": {"rev-vdW-DF2": -0.13, "r²SCAN+rVV10": -0.13, "optB88-vdW": 0.05, "RPBE": 0.48, "range": "0.61 eV, 309% of their mean size (0.18 eV without RPBE)", "signs": "differ"}, "mean_of_all_copies_eV": {"rev-vdW-DF2": -0.67, "r²SCAN+rVV10": -0.73, "optB88-vdW": -0.58, "RPBE": -0.11}, "in_rev-vdW-DF2": {"copies_by_their_bonds": {"Si to 1 Si": 4, "H to 1 Ta; Si to 1 Si and 1 Ta": 3, "H to 1 Ta (×2); Si to 2 Si and 2 Ta": 3}, "bonds_to_the_slab_Å": {"H–Ta": "1.85 to 1.98", "Si–Si": "2.27 to 2.61", "Si–Ta": "2.58 to 2.88"}, "to_the_nearest_other_copy_Å": "3.11 to 4.08", "mean_bader_charge_e": -0.21, "work_function_eV": 4.52, "largest_move_of_a_slab_atom_Å": 0.25, "the_last_copy_is_bonded": "H to 1 Ta; Si to 1 Si and 1 Ta", "the_last_copy's_wavenumbers_cm-1": "109 170 324 404 430 582 724 870 1264 1506 2145 2166", "structure_Å": "Si 2.07 6.26 2.54; Si 9.74 4.30 1.71; Si 6.88 0.11 1.70; Si -1.16 2.18 2.48; Si 1.90 1.88 0.38; Si 8.59 8.96 0.50; Si 5.39 5.48 0.47; Si 5.48 9.80 2.50; Si 4.29 2.64 2.21; Si -1.28 7.75 1.71"}}, {"copies": 14, "per_nm²": 9.2, "mean_of_all_copies_eV": {"rev-vdW-DF2": -0.19, "r²SCAN+rVV10": -0.22, "optB88-vdW": -0.1, "RPBE": 0.44}, "in_rev-vdW-DF2": {"copies_by_their_bonds": {"Si to 1 Si": 7, "H to 1 Ta; Si to 1 Si and 1 Ta": 2, "H to 1 Ta (×2); Si to 2 Si and 2 Ta": 1, "H to 1 Ta; Si to 1 Si and 2 Ta": 1, "H to 1 Ta; Si to 3 Si and 2 Ta": 1, "H to 1 Ta; Si to 2 Si and 1 Ta": 1, "Si to 2 Si and 1 Ta": 1}, "bonds_to_the_slab_Å": {"H–Ta": "1.85 to 1.92", "Si–Si": "2.24 to 2.92", "Si–Ta": "2.55 to 2.99"}, "to_the_nearest_other_copy_Å": "2.78 to 3.51", "contacts_of_bonding_length_between_copies": {"Si–Si": 1}, "work_function_eV": 4.76, "largest_move_of_a_slab_atom_Å": 0.88, "the_last_copy_is_bonded": "Si to 1 Si", "the_last_copy's_wavenumbers_cm-1": "133 188 252 349 493 502 844 902 932 2099 2136 2154", "structure_Å": "Si 6.66 0.70 1.62; Si 9.84 9.04 1.33; Si 1.94 5.54 2.62; Si 5.28 5.30 0.45; Si 1.57 1.35 0.60; Si 9.73 5.63 0.88; Si 6.70 7.59 1.12; Si -0.43 8.62 1.73; Si 13.40 2.33 2.56; Si 5.93 10.74 2.47; Si -1.93 6.06 2.64; Si 4.10 2.49 2.28; Si 3.40 8.15 1.52; Si 8.64 3.23 2.61"}}], "denser_layers": "With 15 copies PET-MAD's relaxations left no such layer: a copy broke up (32 starts). DFT didn't try that count. So the last row is where the search ended, and a real layer may saturate before or after it.", "lower_structures": ["In rev-vdW-DF2, with 10 in the cell, a start in which a copy broke up ended 0.12 eV a cell lower, so that layer is at best metastable.", "In rev-vdW-DF2, with 14 in the cell, a start in which a copy broke up ended 1.36 eV a cell lower, so that layer is at best metastable."], "whether_the_methods_agree_on_further_copies": {"margin_eV": 0.05, "on_each_member's_sign": {"agree": 4, "disagree": 1}, "on_each_pair's_order": {"agree": 8, "disagree": 0, "too_close_to_tell": 2}}, "doubts": ["Some of these results are doubtful; see the notes after them."], "notes_on_the_results": {"doubts": ["The layer of 12 has no energy. In DFT a copy broke up.", "The layer of 13 has no energy. In DFT a copy broke up.", "With 14 in the cell, atoms of the slab move by up to 0.9 Å, which the listed structures don't show. So those energies include a lifting of atoms or a rebuilding of the face, which wasn't searched for itself. They can lie several eV a cell above the lowest, so no further copy's energy is listed between such a row and the next."]}, "run_times": ["a search for a fragment's layers with the learned potential PET-MAD (159 atoms): 2,862 s on 16 vCPUs (AMD EPYC).", "anneals by molecular dynamics, and relaxations with a learned potential, and not DFT, 8 runs (91 to 143 atoms): 117 to 137 s each on one shared H100.", "relaxations with a learned potential, and not DFT, 8 runs (91 to 143 atoms): 1 to 3 s each on one shared H100.", "rev-vdW-DF2 relaxation of a slab in our DFT code, 41 runs (87 to 143 atoms): 36 to 419 s each on 16 vCPUs (AMD EPYC, Intel Xeon).", "rev-vdW-DF2 single point on a slab in our DFT code, with a search for lower electronic states, 8 runs (87 to 143 atoms): 24 to 336 s each on 16 vCPUs (AMD EPYC).", "r²SCAN+rVV10 single point on a slab in our DFT code, with a search for lower electronic states, 7 runs (87 to 143 atoms): 135 to 226 s each on 16 vCPUs (AMD EPYC).", "optB88-vdW single point on a slab in our DFT code, with a search for lower electronic states, 7 runs (87 to 143 atoms): 43 to 86 s each on 16 vCPUs (AMD EPYC).", "RPBE single point on a slab in our DFT code, with a search for lower electronic states, 7 runs (87 to 143 atoms): 38 to 68 s each on 16 vCPUs (AMD EPYC).", "rev-vdW-DF2 force constants of an adsorbate by finite differences in our DFT code, 6 runs (91 to 143 atoms): 329 to 575 s each on 16 vCPUs (AMD EPYC)."]}